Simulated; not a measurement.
{"formula": "Gd2Ge2O7", "space_group": "P1", "property": "relaxed structure and formation energy", "method": {"name": "r²SCAN", "program": "dft", "known_error": "On oxides and halides in our tests, it missed measured formation enthalpies by 0.07 eV per atom and volumes by 1% on average. Its competing phases and elements may have used one too. Put on one zero, their energies agreed within 0.13 meV per atom in nine of ten, but about one magnetic run in fifty ended in another state."}, "notes": ["DFT took every step of the relaxation. No distortion of lower symmetry was looked for, except any that an order of spins or orbitals brings, so the crystal may be unstable against one.", "The hull is built from a list of measured and predicted phases of these elements, in the same method. Most of those were relaxed by a learned potential and then loosely by DFT, which in a few left the potential's cell as it was.", "A label such as Gd1 counts that element's sites, in the structure's order.", "A crystal with this formula and space group has been made, but this one began from another, predicted structure, and needn't have the same arrangement of atoms.", "The formation energy is relative to ferromagnetic hcp Gd, diamond Ge and O₂ molecules.", "The gap in r²SCAN is typically 20 to 30% too narrow, by our tests.", "r²SCAN can choose the wrong magnetic order, or give one to a crystal that really has none."], "caution": "Some of these results are doubtful; see the notes after them.", "values": {"formation_energy_eV_per_atom": -2.767, "energy_above_hull_meV_per_atom": 15, "cohesive_energy_eV_per_atom": 6.01, "band_gap_eV": 4.37, "gap_is_direct": false, "least_direct_gap_eV": 4.5, "density_g_per_cm3": 6.61, "volume_Å3_per_atom": 13.06, "magnetic_order": "ferrimagnetic", "kind_of_order_is_decided_in_this_method": false, "net_moment_μB_per_formula_unit": 0.0, "dimensions_of_bonding": 3, "is_polar": true, "nearest_neighbours_Å": {"Ge–O": 1.71, "Gd–O": 2.22}, "neighbours": {"Gd1": "7 O (6 at 2.22 to 2.46 and 1 at 2.77 Å) [1 more O at 3.14 Å]", "Gd2": "8 O at 2.24 to 2.68 Å", "Gd3": "9 O at 2.32 to 2.91 Å", "Gd4": "8 O at 2.30 to 2.93 Å [1 more O at 3.41 Å]", "Ge1, Ge2, Ge3 and Ge4": "4 O at 1.71 to 1.81 Å [GeO₄, with angles of 93 to 123°]", "O1, O4, O5, O8, O9 and O11": "1 Ge at 1.71 to 1.74 Å and 2 Gd at 2.22 to 2.45 Å", "O2, O3 and O14": "1 Ge at 1.75 to 1.78 Å and 3 Gd at 2.39 to 2.77 Å", "O6": "1 Ge at 1.75 Å and 2 Gd at 2.32 and 2.68 Å", "O7": "2 Ge at 1.77 and 1.81 Å (111° apart) and 1 Gd at 2.36 Å", "O10": "2 Ge at 1.79 and 1.80 Å (120° apart) and 2 Gd at 2.91 and 2.93 Å", "O12": "1 Ge at 1.78 Å and 3 Gd (1 at 2.34, 1 at 2.41 and 1 at 2.49 Å)", "O13": "1 Ge at 1.76 Å and 3 Gd (2 at 2.34 and 1 at 2.65 Å)"}, "shortest_distances_of_other_pairs_Å": {"Ge–Ge": 2.95, "Gd–Ge": 3.26, "Gd–Gd": 3.63}, "lowest_mixture_of_other_formulas": [{"formula": "Gd2Ge3O9", "space_group": "P-1", "share_of_atoms": 0.636, "formation_energy_eV_per_atom": -2.549, "structure_is_by_analogy": true}, {"formula": "Gd2GeO5", "space_group": "P2_1/c", "share_of_atoms": 0.364, "formation_energy_eV_per_atom": -3.094, "structure_is_from": "the Materials Project"}], "energy_above_that_mixture_meV_per_atom": -20}, "measured": ["Measured on Gd2Ge2O7 (phase not stated): density 6.7 g/cm³."], "structure": {"cell": {"a": 6.749, "b": 6.846, "c": 6.899, "alpha": 64.54, "beta": 86.8, "gamma": 87.49}, "sites": [["Gd", "1a", 0, 0, 0], ["Gd", "1a", 0.0619, 0.5107, 0.4908], ["Gd", "1a", 0.3028, 0.9784, 0.4982], ["Gd", "1a", 0.5803, 0.4293, 0.8476], ["Ge", "1a", 0.1137, 0.4714, 0.9784], ["Ge", "1a", 0.4708, 0.8707, 0.0381], ["Ge", "1a", 0.5661, 0.4263, 0.353], ["Ge", "1a", 0.8062, 0.9903, 0.5044], ["O", "1a", 0.0229, 0.6132, 0.1231], ["O", "1a", 0.2539, 0.6055, 0.7328], ["O", "1a", 0.2586, 0.2361, 0.1087], ["O", "1a", 0.2902, 0.9591, 0.8509], ["O", "1a", 0.3412, 0.3245, 0.4805], ["O", "1a", 0.3596, 0.7835, 0.2957], ["O", "1a", 0.5656, 0.6052, 0.0761], ["O", "1a", 0.62, 0.8194, 0.6553], ["O", "1a", 0.6606, 0.054, 0.9663], ["O", "1a", 0.6686, 0.2043, 0.3033], ["O", "1a", 0.7151, 0.4824, 0.5148], ["O", "1a", 0.9253, 0.3816, 0.8667], ["O", "1a", 0.9734, 0.8768, 0.373], ["O", "1a", 0.978, 0.0956, 0.6153]], "relaxed_in": "r²SCAN", "before_relaxation": {"source": "a calculated one from the Open Quantum Materials Database", "space_group": "P1", "cell": {"a": 6.723, "b": 6.802, "c": 6.87, "alpha": 64.7, "beta": 86.74, "gamma": 87.39}, "sites": [["Gd", "1a", 0, 0, 0], ["Gd", "1a", 0.0598, 0.5075, 0.4921], ["Gd", "1a", 0.3032, 0.9763, 0.4958], ["Gd", "1a", 0.5793, 0.4261, 0.8474], ["Ge", "1a", 0.1136, 0.471, 0.9784], ["Ge", "1a", 0.4722, 0.871, 0.0334], ["Ge", "1a", 0.5624, 0.4292, 0.3519], ["Ge", "1a", 0.8057, 0.9894, 0.5039], ["O", "1a", 0.0213, 0.6142, 0.1246], ["O", "1a", 0.2552, 0.6035, 0.7293], ["O", "1a", 0.2592, 0.23, 0.1081], ["O", "1a", 0.2877, 0.9582, 0.8475], ["O", "1a", 0.3373, 0.3204, 0.4808], ["O", "1a", 0.3667, 0.776, 0.2979], ["O", "1a", 0.5695, 0.6031, 0.0699], ["O", "1a", 0.6176, 0.8163, 0.6551], ["O", "1a", 0.6634, 0.0559, 0.9601], ["O", "1a", 0.6649, 0.2022, 0.299], ["O", "1a", 0.716, 0.4794, 0.5168], ["O", "1a", 0.9237, 0.3799, 0.8652], ["O", "1a", 0.9773, 0.8745, 0.3713], ["O", "1a", 0.9805, 0.0965, 0.6141]]}}, "notes_on_the_results": {"notes": ["The lowest orders that were compared lie within 1 meV per magnetic atom of each other, so in this method the crystal would order only below about 10 K, if at all, unless other pairs of spins couple more strongly.", "Through its 7 to 9 O, each Gd shares a face with 0 to 1 Gd, edges with 4 to 5 Gd and 1 to 3 Ge, and corners with 0 to 2 Gd and 4 to 6 Ge. Through its 4 O, each Ge shares edges with 0 to 3 Gd, and corners with 3 to 7 Gd and 0 to 2 Ge (Ge–O–Ge 111 to 120°).", "The crystal lies 15 meV per atom above another structure of this formula, one from OQMD in space group P4_12_12. That structure has a formation energy of −2.782 eV per atom and 13.5 Å³ per atom, and is listed with 44 atoms in its primitive cell. On its own mesh of k-points, that structure's gap is 4.5 eV in r²SCAN (a full calculation may find another magnetic order, and a gap that differs by about 1 eV).", "The relaxed crystal is itself among the listed phases.", "The magnetic order is undecided, since the lowest states are too close to rank with confidence. Its opposed Gd moments are equal, as in an antiferromagnet, and it counts as ferrimagnetic only because no symmetry relates their sites.", "The band gap is indirect, from the zone-boundary point k = (0, 0.5, 0.5) to Γ. Both edges of the gap belong to the spin of the positive moments. The least direct gap within one spin lies at Γ. Here k is in the reciprocal axes of the conventional cell."]}, "run_times": {"relaxation_and_ground_state": ["The learned potential PET-OMat, first guess at the structure, which DFT may not use (22 atoms): 13 s on 4 vCPUs (AMD EPYC).", "r²SCAN single point, 89 runs (spin-polarised): from 11 s (22 atoms, 36 k-points, light settings) to 2.5 min (44 atoms, 90 k-points) on 16 vCPUs (AMD EPYC), summing to 45 min.", "r²SCAN relaxation, 3 runs (22 atoms, spin-polarised): from 27 s (3×3×3 k-mesh, 6 steps) to 49 s (36 k-points, 6 steps) on 16 vCPUs (AMD EPYC), summing to 1.7 min.", "r²SCAN single point with band energies, 2 runs (22 atoms, 180 k-points, spin-polarised): 58 s (bands at 14 k-points) and 1.8 min (bands at 126 k-points) on 16 vCPUs (AMD EPYC).", "Together these used 13 vCPU-hours."]}}